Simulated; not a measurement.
{"formula": "Y4Rh5In", "space_group": "P4/mmm", "property": "electric field gradients and quadrupole couplings", "method": {"name": "r²SCAN", "program": "dft", "known_error": "In our tests on 74 crystals, 83 quadrupole couplings of various elements lay typically 10% from the measured ones, and within 25% four times in five, though small ones can be far off."}, "notes": ["The gradients are for atoms at rest. Vzz is the tensor's principal value of largest size. A coupling is the size of eQVzz/h, for the isotope's tabulated quadrupole moment Q (Stone, IAEA, INDC(NDS)-0833, 2021). A site's number counts its element's sites in the structure's order.", "Spin–orbit coupling is left out, which can move the gradients at and beside In. In our tests it moved some heavy elements' by next to nothing, and Bi's in Bi₂Se₃ by over half."], "structure": {"cell": {"a": 3.4, "c": 16.616}, "sites": [["Y", "2g", 0, 0, 0.1028], ["Y", "2g", 0, 0, 0.3084], ["Rh", "1c", 0.5, 0.5, 0], ["Rh", "2h", 0.5, 0.5, 0.2049], ["Rh", "2h", 0.5, 0.5, 0.4105], ["In", "1b", 0, 0, 0.5]], "relaxed_in": "r²SCAN", "starting_structure": "a calculated one from the Alexandria database"}, "values": {"sites": {"Y1": {"Vzz_1e21_V_per_m2": 0.62, "asymmetry": 0.0}, "Y2": {"Vzz_1e21_V_per_m2": -0.19, "asymmetry": 0.0}, "Rh1": {"Vzz_1e21_V_per_m2": -0.57, "asymmetry": 0.0}, "Rh2": {"Vzz_1e21_V_per_m2": -0.65, "asymmetry": 0.0}, "Rh3": {"Vzz_1e21_V_per_m2": -2.89, "asymmetry": 0.0}, "In": {"Vzz_1e21_V_per_m2": -5.07, "asymmetry": 0.0, "Vzz_axis": "along c", "isotope": "115In", "quadrupole_coupling_size_MHz": 94.7, "highest_NQR_line_MHz": 15.8}}}, "ground_state": {"method": "r²SCAN", "program": "dft", "energy_above_hull_meV_per_atom": 44, "magnetic_order": "none"}, "notes_on_the_results": {"notes": ["By Löwdin's projections, In's p orbital along the axis of Vzz holds 0.79 electrons, and the two across it 0.68 each on average. These counts move charge from anions to cations, so they compare only between sites with like neighbours, and to about 0.03 electron. In our tests an imbalance of under 0.2 electron followed the gradient poorly.", "At Y1, Y2, Rh1, Rh2 and Rh3, a coarser mesh of k-points may change the gradient by up to a quarter, or by 0.04 × 10²¹ V/m² where it is small."]}, "run_times": {"this_property": ["r²SCAN single point with electric field gradients, 2 runs (10 atoms): 9 s (1,014 k-points) and 16 s (2,166 k-points) on 16 vCPUs (AMD EPYC).", "r²SCAN single point (10 atoms, 484 k-points): 27 s on 4 vCPUs (AMD EPYC).", "Together these used 8.5 vCPU-minutes."]}}